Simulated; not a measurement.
{"material": "P6₃/mmc Be(10-10) on P-62m Pd₂Ge(11-21)", "family": "joints between two conductors", "design": {"substrate": "Pd2Ge", "film": "Be", "fit": 1}, "method": "One abrupt interface between two stoichiometric slabs in vacuum, at 0 K, with the film strained to the substrate. Indices are on the axes of each space group's standard setting. Each crystal was relaxed beforehand in r²SCAN+rVV10 in VASP. The learned potential PET-MAD ranked its faces and endings, and with D3 chose the arrangement, and but for magnetic metals and some other magnets set the film's thinning and inner displacements and each slab's far face, which DFT holds as they are. r²SCAN+rVV10 in our DFT code (PAW, 480 eV, dipole correction) relaxed up to 6 Å on each side of the interface, and the same atoms of each slab alone, for up to three pairs of endings. The values are those of the pair with the highest work of separation less the cost of its two cuts, which is the potential's less what the bare slabs gain in DFT.", "check_against_measurements": {"summary": "The works were compared with published values for 30 pairs. The 6 pairs of solid elements, whose values rest on estimated surface energies, were 0.27 J/m² off (root mean square), but the 24 of a metal on a carbide, nitride or boride, mostly measured as liquid drops and then raised by 28% (the median by which the solid metals' calculated surface energies exceed their liquids' measured surface tensions), were 1.3 J/m² too high on average, and their differences hardly beat predicting none (1.15 against 1.26 J/m²). The work functions of 41 faces, nearly all of elements, were 0.31 eV off, and 0.11 eV too low on average. Works between other compounds, and the distance, are unchecked. About a fifth of the library was added after this comparison: most of its magnets, ordered alloys and semimetals, every crystal of over 24 atoms, and those with Pr, Nd or a noble gas.", "properties": {"work of separation": {"bar": "missed, with an error in a change of 1.18 J/m², against a bar of 0.45 and 1.44 for predicting no change", "least_change_taken_as_resolved": "1.45 J/m²"}, "contact potential": {"bar": "missed, with an error in a change of 0.41 eV, against a bar of 0.30 and 0.82 for predicting no change", "least_change_taken_as_resolved": "0.45 eV"}}}, "warnings": ["Nothing tests how far the two crystals would react in time, or whether this interface could be grown. Other faces, endings or oxygen contents can give very different values."], "substrate": {"formula": "Pd2Ge", "space_group": "P-62m", "lattice_lengths_A": [6.668, 6.668, 3.485], "face": "(11-21)", "cells_in_the_ending": 1, "outer_planes_before_relaxing": "Pd₂Ge₂, Pd₃ at 0.7 Å, PdGe at 1.2 Å, Pd₂Ge₂ at 2.5 Å", "on_the_relaxed_bare_face": "each element's outermost atom lies at a depth of 0.0 Å for Ge and 0.1 Å for Pd", "bare_work_function_eV": 4.94}, "film": {"formula": "Be", "space_group": "P6_3/mmc", "lattice_lengths_A": [2.261, 2.261, 3.574], "face": "(10-10)", "cells_in_the_ending": 1, "outer_planes_before_relaxing": "Be, Be at 0.7 Å, Be at 2.0 Å, Be at 2.6 Å", "note": "The lattice lengths are the unstrained crystal's, and the bare levels the strained film's.", "bare_work_function_eV": 4.6}, "fit": "7 cells of Be(10-10) on 1 of Pd₂Ge(11-21), with [1-21-1] along [1-213], in 55.7 Å² and 129 atoms; the film is strained by +0.4% and −1.9% in the plane and +0.3% along its normal", "values": {"work_of_separation_J_per_m2": 2.96, "shortest_distance_across_A": 2.21, "contact_potential_eV": -0.34}, "standard_errors": {}, "definitions": {"work_of_separation_J_per_m2": "The energy to part the interface into two relaxed slabs, with the film still strained.", "shortest_distance_across_A": "The shortest distance between an atom of the substrate and one of the film.", "contact_potential_eV": "The film's work function less the substrate's, on the bare faces that join."}, "search": ["the learned potential PET-MAD, with D3's dispersion, relaxed 32 placings, and has a work of separation of 3.17 J/m² for this one", "Pd₂Ge ends, before relaxing and in one cell of its face, in Pd₂Ge₂, Pd₃ at 0.7 Å, PdGe at 1.2 Å, Pd₂Ge₂ at 2.5 Å", "Be ends, before relaxing and in one cell of its face, in Be, Be at 0.7 Å, Be at 2.0 Å, Be at 2.6 Å"], "other_endings": [], "bonding": "shortest distance across 2.21 Å (Be–Pd, the film's atom first); contacts within 1.17 times their covalent radii and 0.7 Å of both atoms' shortest: Be–Pd 44.9 per nm² at 2.21–2.71 Å, Be–Ge 5.4 per nm² at 2.34–2.44 Å", "structure": {"cell_A": [[7.524, 0.0, 0.0], [1.341, 7.403, 0.0], [0.0, 0.0, 35.84]], "symbols": "Ge Pd Pd Pd Pd Pd Pd Ge Ge Ge Pd Pd Pd Pd Pd Pd Ge Ge Ge Pd Pd Pd Pd Pd Pd Ge Ge Ge Pd Pd Pd Pd Pd Pd Ge Ge Ge Pd Pd Pd Pd Pd Pd Ge Ge Be Be Be Be Be Be Be Be Be Be Be Be Be Be Be Be Be Be Be Be Be Be Be Be Be Be Be Be Be Be Be Be Be Be Be Be Be Be Be Be Be Be Be Be Be Be Be Be Be Be Be Be Be Be Be Be Be Be Be Be Be Be Be Be Be Be Be Be Be Be Be Be Be Be Be Be Be Be Be Be Be Be Be Be", "substrate_atoms": 45, "positions_from_the_learned_potential_A": [[1.75, 6.91, 6.63], [3.29, 5.08, 6.84], [5.08, 2.94, 7.27], [7.86, 1.91, 7.21], [5.59, 0.02, 7.21], [8.15, 4.77, 7.73], [2.72, 0.24, 7.73], [5.58, 5.43, 7.64], [2.54, 2.88, 7.63], [6.2, 1.6, 9.02], [1.61, 7.09, 9.14], [3.4, 4.92, 9.59], [6.17, 4.05, 9.63], [3.79, 2.05, 9.63], [6.34, 6.85, 9.97], [1.0, 2.39, 9.97], [2.42, 0.1, 10.26], [8.34, 5.05, 10.26], [4.57, 3.54, 11.45], [6.17, 1.62, 11.5], [1.79, 6.86, 11.96], [4.55, 5.97, 12.0], [2.18, 3.99, 12.0], [3.41, 1.39, 12.39], [6.89, 4.3, 12.39], [0.84, 1.98, 12.56], [6.78, 6.91, 12.55], [2.91, 5.58, 13.87], [4.61, 3.68, 14.06], [6.12, 1.25, 14.43], [1.43, 0.58, 14.52], [7.99, 5.84, 14.52], [1.88, 3.37, 14.62], [5.2, 6.57, 14.55], [6.94, 3.57, 14.9], [3.68, 1.6, 15.14], [7.25, 0.07, 16.35], [2.81, 5.57, 16.52], [4.1, 3.12, 17.38], [6.8, 2.33, 17.32], [4.74, 0.23, 16.97], [7.64, 5.33, 17.43], [1.95, 0.8, 17.39], [5.28, 5.21, 16.56], [1.63, 3.35, 17.01], [5.12, 2.9, 29.21], [6.93, 3.96, 28.65], [4.14, 3.43, 27.3], [5.95, 4.49, 26.68], [5.12, 2.9, 25.37], [6.92, 3.96, 24.73], [4.14, 3.43, 23.44], [5.94, 4.49, 22.78], [5.13, 2.9, 21.51], [6.9, 3.96, 20.87], [4.14, 3.42, 19.65], [5.93, 4.41, 18.83], [4.81, 7.13, 29.21], [5.28, 0.79, 28.65], [2.49, 0.26, 27.3], [4.3, 1.31, 26.68], [4.81, 7.13, 25.37], [5.28, 0.78, 24.73], [2.49, 0.26, 23.44], [4.3, 1.31, 22.79], [4.81, 7.13, 21.47], [5.28, 0.78, 20.8], [2.51, 0.24, 19.56], [4.29, 1.34, 18.91], [3.16, 3.96, 29.21], [4.97, 5.02, 28.65], [2.18, 4.49, 27.3], [3.99, 5.54, 26.68], [3.16, 3.96, 25.37], [4.97, 5.02, 24.73], [2.18, 4.49, 23.44], [3.99, 5.55, 22.77], [3.17, 3.96, 21.5], [4.98, 5.04, 20.77], [2.18, 4.49, 19.53], [3.96, 5.5, 18.75], [1.51, 0.79, 29.21], [3.32, 1.85, 28.65], [0.53, 1.31, 27.3], [2.34, 2.37, 26.68], [1.51, 0.78, 25.37], [3.32, 1.84, 24.73], [0.53, 1.31, 23.44], [2.33, 2.37, 22.79], [1.52, 0.77, 21.48], [3.33, 1.83, 20.88], [0.54, 1.3, 19.44], [2.39, 2.39, 19.02], [1.2, 5.02, 29.21], [3.01, 6.08, 28.65], [7.75, 5.54, 27.3], [2.03, 6.6, 26.68], [1.21, 5.02, 25.37], [3.01, 6.07, 24.73], [7.75, 5.54, 23.44], [2.03, 6.6, 22.78], [1.2, 5.02, 21.5], [3.0, 6.05, 20.76], [7.74, 5.56, 19.65], [2.03, 6.56, 18.72], [7.08, 1.85, 29.21], [1.36, 2.9, 28.65], [6.1, 2.37, 27.3], [7.91, 3.43, 26.68], [7.08, 1.84, 25.37], [1.36, 2.9, 24.73], [6.1, 2.37, 23.44], [7.91, 3.43, 22.8], [7.09, 1.84, 21.5], [1.36, 2.9, 20.83], [6.12, 2.37, 19.59], [7.9, 3.47, 19.01], [6.77, 6.08, 29.21], [8.58, 7.13, 28.65], [5.79, 6.6, 27.3], [6.26, 0.25, 26.68], [6.77, 6.07, 25.37], [8.57, 7.13, 24.73], [5.79, 6.6, 23.44], [6.26, 0.26, 22.77], [6.77, 6.08, 21.49], [8.59, 7.16, 20.77], [5.79, 6.6, 19.42], [6.25, 0.28, 18.79]], "relaxed_positions_A": [[1.75, 6.91, 6.63], [3.29, 5.08, 6.84], [5.08, 2.94, 7.27], [7.86, 1.91, 7.21], [5.59, 0.02, 7.21], [8.15, 4.77, 7.73], [2.72, 0.24, 7.73], [5.58, 5.43, 7.64], [2.54, 2.88, 7.63], [6.2, 1.6, 9.02], [1.61, 7.09, 9.14], [3.4, 4.92, 9.59], [6.17, 4.05, 9.63], [3.79, 2.05, 9.63], [6.34, 6.85, 9.97], [1.0, 2.39, 9.97], [2.42, 0.1, 10.26], [8.34, 5.05, 10.26], [4.57, 3.54, 11.45], [6.17, 1.62, 11.5], [1.79, 6.86, 11.96], [4.55, 5.97, 12.0], [2.18, 3.99, 12.0], [3.41, 1.39, 12.39], [6.89, 4.3, 12.39], [0.85, 1.98, 12.54], [6.77, 6.92, 12.57], [2.9, 5.57, 13.84], [4.61, 3.64, 14.05], [6.19, 1.28, 14.46], [1.46, 0.58, 14.5], [7.99, 5.87, 14.56], [1.89, 3.35, 14.66], [5.18, 6.49, 14.58], [6.95, 3.61, 14.86], [3.71, 1.54, 15.11], [7.35, 0.1, 16.4], [2.84, 5.55, 16.45], [4.03, 3.12, 17.37], [6.73, 2.41, 17.35], [4.85, 0.2, 16.92], [7.7, 5.31, 17.49], [2.11, 0.72, 17.39], [5.34, 5.15, 16.6], [1.59, 3.29, 17.04], [5.13, 2.89, 29.22], [6.93, 3.94, 28.66], [4.15, 3.41, 27.31], [5.96, 4.47, 26.69], [5.13, 2.88, 25.38], [6.93, 3.94, 24.74], [4.15, 3.41, 23.45], [5.95, 4.47, 22.79], [5.14, 2.88, 21.5], [6.91, 3.94, 20.89], [4.15, 3.4, 19.66], [5.94, 4.37, 18.83], [4.82, 7.12, 29.22], [5.28, 0.77, 28.66], [2.5, 0.24, 27.31], [4.31, 1.29, 26.69], [4.82, 7.11, 25.38], [5.28, 0.77, 24.74], [2.5, 0.24, 23.45], [4.31, 1.29, 22.79], [4.81, 7.11, 21.46], [5.28, 0.75, 20.79], [2.52, 0.22, 19.58], [4.29, 1.32, 18.88], [3.17, 3.94, 29.22], [4.98, 5.0, 28.66], [2.19, 4.47, 27.31], [4.0, 5.52, 26.69], [3.17, 3.94, 25.38], [4.97, 5.0, 24.74], [2.19, 4.47, 23.45], [3.99, 5.53, 22.77], [3.18, 3.94, 21.5], [4.99, 5.03, 20.74], [2.19, 4.46, 19.49], [3.96, 5.47, 18.7], [1.52, 0.77, 29.22], [3.33, 1.83, 28.66], [0.54, 1.3, 27.31], [2.35, 2.35, 26.69], [1.52, 0.77, 25.38], [3.33, 1.82, 24.74], [0.54, 1.3, 23.45], [2.34, 2.35, 22.81], [1.53, 0.75, 21.48], [3.34, 1.81, 20.88], [0.56, 1.28, 19.39], [2.4, 2.36, 19.03], [1.21, 5.0, 29.22], [3.02, 6.06, 28.66], [7.76, 5.53, 27.31], [2.04, 6.58, 26.69], [1.21, 5.0, 25.38], [3.02, 6.05, 24.74], [7.76, 5.53, 23.45], [2.04, 6.59, 22.79], [1.21, 5.01, 21.49], [3.0, 6.03, 20.75], [7.75, 5.54, 19.69], [2.04, 6.55, 18.72], [7.09, 1.83, 29.22], [1.37, 2.88, 28.66], [6.11, 2.35, 27.31], [7.91, 3.41, 26.69], [7.09, 1.82, 25.38], [1.37, 2.88, 24.74], [6.11, 2.35, 23.45], [7.92, 3.4, 22.81], [7.09, 1.82, 21.5], [1.36, 2.88, 20.84], [6.13, 2.33, 19.62], [7.91, 3.44, 19.03], [6.78, 6.06, 29.22], [8.58, 7.12, 28.66], [5.8, 6.58, 27.31], [6.26, 0.24, 26.69], [6.78, 6.05, 25.38], [8.58, 7.11, 24.74], [5.8, 6.58, 23.45], [6.26, 0.24, 22.78], [6.78, 6.06, 21.48], [8.6, 7.15, 20.76], [5.8, 6.58, 19.32], [6.27, 0.28, 18.79]], "largest_force_eV_per_A": 0.028}, "run_times": ["structure search with the learned potential PET-MAD and D3 (129 atoms): 187 s on 16 vCPUs (Intel Xeon).", "r²SCAN+rVV10 relaxation of a slab in our DFT code, 3 runs (45 to 129 atoms): 27 to 122 s each on 16 vCPUs (AMD EPYC, Intel Xeon).", "r²SCAN+rVV10 single point of a slab in our DFT code, 3 runs (45 to 129 atoms): 18 to 142 s each on 16 vCPUs (AMD EPYC, Intel Xeon)."]}